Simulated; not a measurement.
{"formula": "RbSrNpCl6", "space_group": "P-31c", "property": "relaxed structure and formation energy", "method": {"name": "r²SCAN+rVV10", "program": "dft", "known_error": "On compounds of Pa to Cm in our tests, with or without rVV10, it missed over 50 measured formation enthalpies by 0.07 to 0.08 eV per atom and 147 volumes by 2.2% on average."}, "notes": ["A learned potential took the relaxation's first steps, and DFT finished it. No distortion of lower symmetry was looked for, except any that an order of spins or orbitals brings, so the crystal may be unstable against one.", "The values with spin–orbit coupling rest on a further run, with no atom moved and the spins started along c. All the others leave it out. With Pa to Cm we haven't tested the coupling's effect on the formation energy against measurement, and it can differ much between functionals and between programs.", "The hull is built from a list of measured and predicted phases of these elements, in the same method. Most of those were relaxed by a learned potential and then loosely by DFT, which in a few left the potential's cell as it was.", "In our tests the cohesive energies of Th to Cm missed by up to 1 eV per atom.", "Our list of phases has no other structure of this formula, so none was compared.", "A partly filled 5f shell has several states in r²SCAN, and a calculation can end in one that is up to 0.1 eV per atom above the lowest, with another gap and another ranking of the magnetic orders.", "The moments on neptunium are the spins alone, without the orbital moment, which opposes the spin and is usually as large or larger. The real moments on neptunium, and their order, may be quite different, or they may vanish.", "Neptunium has no stable isotope, so this crystal is radioactive.", "Its gap is called direct or indirect in the zone of the magnetic cell, which is twice as large as the crystal's primitive cell and folds its bands. r²SCAN puts the filled 5f levels of neptunium too high and the empty ones too low, so the real gap may be much wider than r²SCAN's, as it was by 1.5 to 2 eV in our tests of three dioxides.", "With spin–orbit coupling a gap in r²SCAN+rVV10 is usually too narrow, so it needn't be nearer the real one than the gap without.", "r²SCAN+rVV10 can choose the wrong magnetic order, or give one to a crystal that really has none."], "caution": "Some of these results are doubtful; see the notes after them.", "values": {"formation_energy_eV_per_atom": -2.544, "energy_above_hull_meV_per_atom": 89, "cohesive_energy_eV_per_atom": 4.27, "band_gap_eV": 1.95, "gap_is_direct": true, "least_direct_gap_eV": 1.95, "density_g_per_cm3": 3.31, "volume_Å3_per_atom": 34.72, "magnetic_order": "antiferromagnetic", "kind_of_order_is_decided_in_this_method": false, "net_moment_μB_per_formula_unit": 0.0, "formation_energy_with_spin_orbit_eV_per_atom": -2.517, "band_gap_with_spin_orbit_eV": 1.77, "dimensions_of_bonding": 3, "is_polar": false, "nearest_neighbours_Å": {"Np–Cl": 2.75, "Sr–Cl": 2.88, "Rb–Cl": 3.25}, "neighbours": {"Rb": "6 Cl at 3.25 Å [RbCl₆ octahedron, angles 85 to 95°]", "Sr": "6 Cl at 2.88 Å [SrCl₆ octahedron, angles 78 to 94°]", "Np": "6 Cl at 2.75 Å [NpCl₆ octahedron, angles 82 to 94°]", "Cl": "1 Np at 2.75 Å, 1 Sr at 2.88 Å and 1 Rb at 3.25 Å"}, "lowest_mixture_of_other_formulas": [{"formula": "RbSr2Cl5", "space_group": "P2_1/c", "share_of_atoms": 0.444, "formation_energy_eV_per_atom": -2.795, "structure_is_from": "the Materials Project"}, {"formula": "NpCl3", "space_group": "P6_3/m", "share_of_atoms": 0.333, "formation_energy_eV_per_atom": -2.533, "structure_is_from": "the Materials Project"}, {"formula": "Rb2NpCl5", "space_group": "Pnma", "share_of_atoms": 0.222, "formation_energy_eV_per_atom": -2.46, "structure_is_by_analogy": true}], "energy_above_that_mixture_meV_per_atom": 89}, "structure": {"cell": {"a": 7.471, "c": 12.929}, "sites": [["Rb", "2b", 0, 0, 0], ["Sr", "2c", "1/3", "2/3", 0.25], ["Np", "2d", "2/3", "1/3", 0.25], ["Cl", "12i", 0.0135, 0.3773, 0.6315]], "relaxed_in": "r²SCAN+rVV10", "before_relaxation": {"source": "a calculated one from the Alexandria database", "space_group": "P-31c", "cell": {"a": 7.504, "c": 13.921}, "sites": [["Rb", "2b", 0, 0, 0], ["Sr", "2c", "1/3", "2/3", 0.25], ["Np", "2d", "2/3", "1/3", 0.25], ["Cl", "12i", 0.0167, 0.3773, 0.6399]]}}, "notes_on_the_results": {"notes": ["Through its 6 Cl, Sr shares edges with 3 Np. Through its 6 Cl, Np shares edges with 3 Sr. That count leaves out Rb.", "The formation energy is relative to bcc Rb, fcc Sr (ferromagnetic in r²SCAN+rVV10, unlike the real metal; the moments lower that metal by about 8 meV per Sr atom), α-Np and Cl₂ molecules.", "The magnetic order is undecided, since the orders that were compared may have ended in different structures or states.", "In its magnetic order, a distortion strains the crystal by up to 0.6% and shifts atoms by up to 0.03 Å, which is averaged out in the structure that is given.", "Its band edges weren't searched for again with spin–orbit coupling, so its gap with that may be too wide."]}, "run_times": {"relaxation_and_ground_state": ["The learned potential PET-OMat, first guess at the structure, which DFT may not use (18 atoms): 9 s on 4 vCPUs (AMD EPYC).", "r²SCAN+rVV10 single point, 3 runs (18 atoms, 18 k-points, spin-polarised): from 67 s (light settings) to 2.3 min on 4 vCPUs (Intel Xeon), summing to 4.6 min.", "r²SCAN+rVV10 single point, 15 runs (spin-polarised): from 27 s (18 atoms, 32 k-points, light settings) to 27 min (36 atoms, 45 k-points) on 16 vCPUs, summing to 42 min.", "r²SCAN+rVV10 relaxation, 2 runs (18 atoms, 18 k-points, spin-polarised): 50 s (2 steps) and 3.9 min (11 steps) on 16 vCPUs (Intel Xeon).", "r²SCAN+rVV10 relaxation, 3 runs (36 atoms, spin-polarised): from 19 min to 37 min (both of those: 12 k-points, 11 steps) on 32 vCPUs (Intel Xeon), summing to 75 min.", "r²SCAN+rVV10 relaxation, with its SCF unconverged, 3 runs (36 atoms, spin-polarised): from 3.5 min (12 k-points) to 7.6 min (45 k-points) on 16 vCPUs (Intel Xeon), summing to 19 min.", "r²SCAN+rVV10 single point with band energies, 3 runs (36 atoms, spin-polarised): from 6.8 min (6 k-points, bands at 8 k-points) to 21 min (45 k-points, bands at 56 k-points) on 16 vCPUs (Intel Xeon), summing to 41 min.", "r²SCAN+rVV10+SOC single point with band energies (36 atoms, 6 k-points, bands at 8 k-points): 85 min on 16 vCPUs (Intel Xeon).", "Together these used 91 vCPU-hours."]}}